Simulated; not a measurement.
{"formula": "EuNiGe3", "space_group": "I4mm", "property": "altermagnetism and spin splitting", "method": {"name": "r²SCAN", "program": "dft", "known_error": "Its classing of a given order agreed with a second analysis for all 137 antiferromagnets in our tests, so it is as sure as the calculated order and structure."}, "notes": ["The remaining notes are on the crystal's structure and ground state.", "r²SCAN puts Eu's filled 4f levels too high, which narrows the gap of a compound of divalent Eu or closes it, and its volume can be 5% too small.", "r²SCAN can choose the wrong magnetic order in a metal."], "caution": "The crystal's structure or ground state is in some doubt; see the notes after the results.", "structure": {"cell": {"a": 4.327, "c": 9.813}, "sites": [["Eu", "2a", 0, 0, 0], ["Ni", "2a", 0, 0, 0.3434], ["Ge", "2a", 0, 0, 0.5801], ["Ge", "4b", 0, 0.5, 0.2453]], "relaxed_in": "r²SCAN", "starting_structure": "a calculated one from the Materials Project"}, "values": {"is_altermagnet": false, "largest_spin_moment_within_a_sphere_μB": 6.76}, "ground_state": {"method": "r²SCAN", "program": "dft", "energy_above_hull_meV_per_atom": 0, "magnetic_order": "antiferromagnetic", "kind_of_order_is_decided_in_this_method": false}, "notes_on_the_results": {"notes": ["In the calculated order, spins are parallel out to 4.33 Å, and opposed in all of the Eu–Eu pairs at 5.78 Å and in none at 6.12 Å. The real crystal's pattern can be another.", "It isn't an altermagnet, since a translation takes one spin's atoms to the other's, which makes the two spins' bands the same at every k-point. None of the orders that were searched is one.", "The remaining notes are on the crystal's structure and ground state.", "Learned potentials relaxed some other structures of this formula and put them higher, and DFT didn't calculate them, so one may still be lower.", "The magnetic order is undecided, since the lowest states are too close to rank with confidence."]}}